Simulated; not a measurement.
{"formula": "CaPd3Bi2", "space_group": "C2/m", "property": "relaxed structure and formation energy", "method": {"name": "r²SCAN", "program": "dft", "known_error": "On compounds other than oxides and halides in our tests, it missed measured formation enthalpies by 0.06 eV per atom and volumes by 1.6% on average. Its competing phases and elements may have used any of our builds. Put on one zero, their energies agreed within 0.13 meV per atom in nine of ten, but about one magnetic run in fifty ended in another state."}, "notes": ["A learned potential took the relaxation's first steps, and DFT finished it. No distortion of lower symmetry was looked for, except any that an order of spins or orbitals brings, so the crystal may be unstable against one.", "The values with spin–orbit coupling rest on a further run, with no atom moved. All the others leave it out. In our tests on four compounds of Pb, formation energies lay 0.12 eV per atom below measured enthalpies on average without the coupling, and 0.03 below with it.", "The hull is built from a list of measured and predicted phases of these elements, in the same method. Most of those were relaxed by a learned potential and then loosely by DFT, which in a few left the potential's cell as it was.", "In our tests the cohesive energies of 22 transition metals missed by 0.4 eV per atom on average, and a compound carries its elements' errors in proportion.", "Without spin–orbit coupling, which lowers free atoms of Tl, Pb, Bi and Po, the cohesive energy is too high.", "The states at the Fermi level are averaged over about 0.1 eV.", "A label such as Pd1 counts that element's sites, in the structure's order.", "The formation energy is relative to fcc Ca, fcc Pd (ferromagnetic in r²SCAN, unlike the real metal; the moments lower that metal by about 10 meV per Pd atom) and rhombohedral Bi.", "Our list of phases has no other structure of this formula, so none was compared."], "structure": {"cell": {"a": 16.87, "b": 4.753, "c": 6.655, "beta": 99.62}, "sites": [["Ca", "4i", 0.1198, 0, 0.1585], ["Pd", "4i", 0.0679, 0, 0.6491], ["Pd", "4i", 0.2959, 0, 0.1008], ["Pd", "4i", 0.3673, 0, 0.5094], ["Bi", "4i", 0.2304, 0, 0.6971], ["Bi", "4i", 0.4837, 0, 0.2303]], "relaxed_in": "r²SCAN", "before_relaxation": {"source": "a calculated one from the Alexandria database", "space_group": "C2/m", "cell": {"a": 17.217, "b": 4.823, "c": 6.556, "beta": 98.4}, "sites": [["Ca", "4i", 0.1212, 0, 0.1575], ["Pd", "4i", 0.0679, 0, 0.6422], ["Pd", "4i", 0.2988, 0, 0.0963], ["Pd", "4i", 0.3669, 0, 0.5161], ["Bi", "4i", 0.2281, 0, 0.6941], ["Bi", "4i", 0.4834, 0, 0.2351]]}}, "values": {"formation_energy_eV_per_atom": -0.524, "energy_above_hull_meV_per_atom": 19, "cohesive_energy_eV_per_atom": 3.68, "band_gap_eV": 0.0, "states_at_fermi_level_per_eV_per_atom": 0.41, "unenhanced_sommerfeld_coefficient_mJ_per_K2_per_mol_of_atoms": 0.96, "density_g_per_cm3": 9.81, "volume_Å3_per_atom": 21.92, "magnetic_order": "none", "formation_energy_with_spin_orbit_eV_per_atom": -0.477, "band_gap_with_spin_orbit_eV": 0.0, "states_at_fermi_level_with_spin_orbit_per_eV_per_atom": 0.41, "dimensions_of_bonding": 3, "is_polar": false, "nearest_neighbours_Å": {"Pd–Bi": 2.7, "Pd–Pd": 2.77, "Ca–Pd": 3.06}, "neighbours": {"Ca": "8 Pd at 3.06 to 3.61 Å and 8 Bi at 3.39 to 3.85 Å", "Pd1": "3 Bi (2 at 2.70 and 1 at 2.71 Å), 3 Pd (1 at 2.77 and 2 at 2.89 Å) and 3 Ca (1 at 3.36, 1 at 3.52 and 1 at 3.61 Å) [2 more Pd at 3.52 Å]", "Pd2": "4 Bi (1 at 2.73, 2 at 2.80 and 1 at 3.14 Å), 3 Pd (1 at 2.78 and 2 at 3.03 Å) and 3 Ca (1 at 3.06 and 2 at 3.39 Å)", "Pd3": "3 Pd (1 at 2.78 and 2 at 2.89 Å), 5 Bi (2 at 2.80, 1 at 2.92 and 2 at 3.08 Å) and 2 Ca at 3.23 Å", "Bi1": "7 Pd at 2.71 to 3.08 Å, 4 Ca (2 at 3.48, 1 at 3.75 and 1 at 3.85 Å) and 2 Bi at 3.68 Å", "Bi2": "5 Pd at 2.70 to 3.14 Å, 2 Bi at 3.20 and 3.54 Å and 4 Ca (2 at 3.39 and 2 at 3.73 Å)"}, "lowest_mixture_of_other_formulas": [{"formula": "CaPdBi", "space_group": "Pnma", "share_of_atoms": 0.5, "formation_energy_eV_per_atom": -0.82, "structure_is_from": "the Materials Project"}, {"formula": "Pd5Bi2", "space_group": "C2/m", "share_of_atoms": 0.389, "formation_energy_eV_per_atom": -0.256, "structure_is_from": "the Materials Project"}, {"formula": "PdBi", "space_group": "P6_3/mmc", "share_of_atoms": 0.111, "formation_energy_eV_per_atom": -0.298, "structure_is_from": "the Materials Project"}], "energy_above_that_mixture_meV_per_atom": 19}, "notes_on_the_results": {"notes": ["The relaxed crystal is itself among the listed phases, one from Alexandria.", "No lower state came from starting with parallel spins."]}, "run_times": {"relaxation_and_ground_state": ["The learned potential PET-MAD, first guess at the structure, which DFT may not use (12 atoms): 11 s on 4 vCPUs (Intel Xeon).", "r²SCAN single point, 5 runs (12 atoms): from 16 s (144 k-points, light settings) to 61 s (360 k-points) on 4 vCPUs, summing to 2.4 min.", "r²SCAN relaxation, 2 runs (12 atoms): 46 s (162 k-points, 5 steps) and 81 s (360 k-points, 6 steps) on 4 vCPUs (Intel Xeon 6975P-C).", "r²SCAN single point with band energies (12 atoms, 196 k-points, bands at 241 k-points): 60 s on 4 vCPUs (Intel Xeon 6975P-C).", "r²SCAN single point with density of states (12 atoms, 100 k-points, 800-point k-mesh for the density of states): 62 s on 4 vCPUs (Intel Xeon Platinum 8175M).", "r²SCAN+SOC single point with density of states (12 atoms, 100 k-points, 800-point k-mesh for the density of states): 5 s on one H100 GPU.", "Together these used 27 vCPU-minutes and 5 s of an H100."]}}